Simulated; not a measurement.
{"formula": "CdP2", "space_group": "P4_32_12", "property": "lattice thermal conductivity", "of": {"temperature_K": 600}, "method": {"name": "the phonons' Boltzmann equation with three-phonon, four-phonon and isotope scattering, and wave-like tunnelling between branches, on forces from r²SCAN", "program": "The DFT code, phono3py 4.13 and FourPhonon 1.3, with our own scripts for the force constants", "known_error": "In our test of r²SCAN near 300 K on 44 crystals that are bonded in three dimensions, it lay typically 13% above single crystals' measured values and 50% above polycrystals', and one in ten was off by a factor of 2."}, "notes": ["The conductivity is a mean over directions, for the perfect lattice as it is at 0 K, whether or not that survives to this temperature.", "The force constants were fitted to the forces in 58 randomly displaced supercells, with Born charges found by perturbation theory with r²SCAN.", "The strongest bonds set the cubic forces' share, which says little of a loosely held atom.", "The carriers' medians are weighted by the heat that each mode carries, and that of the free path needn't be the product of the other two. These medians follow whichever modes still carry the heat, so more scattering can raise them.", "Branches are counted from the lowest at each wavevector.", "The phonons' mesh has 243 wavevectors, and a listed mode's share of the heat is that of all its equivalent wavevectors together. The modes nearest Γ also stand for the longer waves that the mesh misses, so their shares, and those of the lowest frequencies, depend on the mesh.", "Tunnelling between branches is in the conductivity, and is left out of the shares of the heat and of the medians. Tunnelling isn't calculated again for any figure in grains, with one isotope or without four-phonon scattering.", "The grains' walls are taken to scatter every phonon.", "Wavevectors q are in the reciprocal axes of the conventional cell.", "The remaining notes are on the crystal's structure and ground state.", "The gap in r²SCAN is typically 20 to 30% too narrow, by our tests."], "structure": {"cell": {"a": 5.317, "c": 19.838}, "sites": [["Cd", "8b", 0.1264, 0.3477, 0.2016], ["P", "8b", 0.0202, 0.0231, 0.626], ["P", "8b", 0.1925, 0.7147, 0.4348]], "relaxed_in": "r²SCAN", "starting_structure": "a calculated one from the Materials Project"}, "values": {"conductivity_W_per_m_K": 3.8, "conductivity_by_axis_W_per_m_K": {"a": 4.1, "b": 4.1, "c": 3.4}, "isotopically_pure_conductivity_W_per_m_K": 3.9, "conductivity_in_100_nm_grains_W_per_m_K": 1.7, "lattice_thermal_diffusivity_mm2_per_s": 2.2, "isochoric_heat_capacity_MJ_per_m3_K": 1.71, "heat_carriers": {"median_free_path_nm": 150, "median_speed_km_per_s": 2.3, "median_lifetime_ps": 47, "percent_of_heat_capacity_that_carries_half_the_heat": 0.28}, "frequency_below_which_heat_is_carried_cm-1": {"50%": 32, "90%": 59}, "percent_of_heat_by_frequency_cm-1": {"0 to 20": 18, "20 to 40": 49, "40 to 60": 23, "60 to 80": 3, "80 to 100": 1, "100 to 120": 1, "over 120": 4}, "percent_of_heat_by_branch": {"1": 32, "2": 28, "3": 13, "4": 6, "5": 7, "6": 2, "7 to 72": 13}, "modes_that_carry_the_most_heat": [{"branch": 1, "at": "q = (1/9, 0, 0)", "equivalent_wavevectors": 4, "frequency_cm-1": 18, "speed_km_per_s": 2.6, "lifetime_ps": 200, "percent_of_heat": 8.7}, {"branch": 3, "at": "q = (1/9, 0, 0)", "equivalent_wavevectors": 4, "frequency_cm-1": 32, "speed_km_per_s": 4.3, "lifetime_ps": 49, "percent_of_heat": 6.0}, {"branch": 2, "at": "q = (1/9, 0, 0)", "equivalent_wavevectors": 4, "frequency_cm-1": 21, "speed_km_per_s": 2.9, "lifetime_ps": 100, "percent_of_heat": 5.9}, {"branch": 2, "at": "q = (1/9, 0, 1/3)", "equivalent_wavevectors": 8, "frequency_cm-1": 26, "speed_km_per_s": 2.7, "lifetime_ps": 74, "percent_of_heat": 5.8}, {"branch": 5, "at": "q = (1/9, 0, 1/3)", "equivalent_wavevectors": 8, "frequency_cm-1": 43, "speed_km_per_s": 4.3, "lifetime_ps": 29, "percent_of_heat": 5.7}, {"branch": 1, "at": "q = (1/9, 0, 1/3)", "equivalent_wavevectors": 8, "frequency_cm-1": 21, "speed_km_per_s": 2.2, "lifetime_ps": 100, "percent_of_heat": 5.3}, {"branch": 2, "at": "q = (0, 0, 1/3)", "equivalent_wavevectors": 2, "frequency_cm-1": 15, "speed_km_per_s": 2.6, "lifetime_ps": 260, "percent_of_heat": 4.6}, {"branch": 1, "at": "q = (0, 0, 1/3)", "equivalent_wavevectors": 2, "frequency_cm-1": 15, "speed_km_per_s": 2.6, "lifetime_ps": 250, "percent_of_heat": 4.5}], "heat_capacity_weighted_anharmonic_linewidth_percent_of_frequency": 2.7, "cubic_forces_at_classical_thermal_displacements_percent_of_harmonic": 26, "four_phonon_percent_of_heat_carrying_phonons_scattering": 14, "tunnelling_percent_of_conductivity": 3}, "ground_state": {"method": "r²SCAN", "program": "dft", "energy_above_hull_meV_per_atom": 0, "magnetic_order": "none"}, "notes_on_the_results": {"notes": ["The conductivity would be 18% higher without four-phonon scattering, and 1% lower in the relaxation-time approximation.", "Our own correction for the longest sound waves, which phono3py's mesh samples poorly, gives 22% of the conductivity.", "A separate calculation of its harmonic spectrum, by frozen waves, found no imaginary mode at its own wavevectors."]}, "run_times": {"this_property": ["Drawing of randomly displaced supercells: 2 s on 4 vCPUs (AMD EPYC).", "r²SCAN single point, 62 runs: from 14 s (96 atoms, 4 k-points) to 64 s (120 atoms, 2×2×2 k-mesh) on 16 vCPUs, summing to 26 min.", "r²SCAN DFPT permittivity and Born charges with their ground state (24 atoms, 32 k-points, further k-points of its own for the field's response): 54 s on 16 vCPUs (AMD EPYC).", "phono3py and FourPhonon, phonon Boltzmann transport with three-phonon scattering and randomly sampled four-phonon processes, after a fit of force constants to given forces (24 atoms, 243 three-phonon q-points): 5.5 min on 16 vCPUs (AMD EPYC).", "Together these used 8.6 vCPU-hours."]}}